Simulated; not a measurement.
{"material": "amorphous SiO₂/largely crystalline HfO₂ with an oxide layer of Ra, at 3.6×10¹⁴ cations/cm²", "family": "thinner and thicker dipole layers between amorphous silica and largely crystalline hafnia", "design": {"dopant": "Ra", "codopant": null, "share": 50, "cations": 4}, "added_cations_1e14_per_cm2": {"Ra": 3.63}, "method": "Learned potentials made this structure. NEP89 quenched the two films, and PET-MAD relaxed them, and then, with every mass set to 25 u, melted the middle of the stack at 5000 K, held it at 3200 K for 4.5 ps, cooled it to 1400 K in 9 ps and then to 100 K, and relaxed it. r²SCAN at 500 eV (PAW, Γ point, dipole correction) then relaxed it for up to 12 steps, towards 0.12 eV/Å. Atoms tagged 0 stayed where the potentials put them, and those tagged 2 moved as one body. The undoped stacks' and crystalline oxides' values were calculated beforehand in the DFT code, with the same PAW files. A threshold shift is the vacuum step of a blank, which is the same stack with a layer of HfO₂, less this stack's. The blank's layer has as many cations as this one. What HSE06 adds to the blank is taken from a blank with eight. No cell was tested for whether bonds still join the silica to the hafnia.", "check_against_measurements": "At this dose the method failed its check. With La, Al and Y, mean shifts from the blank were 0.165 V off, where predicting no shift gives 0.166, though the three came out in the measured order. From the stack with no layer, which wasn't the check's zero, they were 0.05 V off. The measured values were interpolated or scaled from other doses, and the other elements and quantities are unchecked at this one. No measured shift was compared for Ra.", "limits": "There is no silicon channel, gate metal or fixed charge, and the layer was put at the interface by hand. The potentials have no explicit long-range electrostatics. PET-MAD's energies favour large dipoles more than r²SCAN's do, so it probably exaggerates differences between layers. The slab's free faces can set its gap. The melt's height is fixed by an assumed volume for each oxide, which the added thickness mostly repeats.", "note": "This is one small glass. Its step scatters from glass to glass by 0.6 to 1.2 V, depending on the layer, so only the mean of many is a prediction. A state's shares are as the DFT code divides it among the atoms, and another division would give other shares.", "zero_of_the_shifts": "The blank only adds HfO₂ to HfO₂, which should shift nothing, yet its vacuum step lies 0.21 ± 0.05 V from that of the stack with no layer, for an unknown cause. So the zero of these shifts is unsure by about that much, and those from the blank were mostly more negative than the measured ones.", "threshold_shift_of_all_cells_V": {"mean": -0.875, "standard_error": 0.082, "cells": 128, "mean_from_the_stack_with_no_layer": -0.662}, "r2SCAN": {"vacuum_step_hafnia_less_silica_eV": 0.707, "slab_gap_eV": 4.013, "highest_filled_state_shares": {"Si": 0.0, "O": 0.95, "Hf": 0.04, "Ra": 0.0}, "lowest_empty_state_shares": {"Si": 0.03, "O": 0.45, "Hf": 0.49, "Ra": 0.03}, "threshold_shift_V": -1.206, "largest_force_left_eV_per_angstrom": 0.104, "dopants": {"Ra": {"effective_coordination_number": 5.47, "oxygen_bond_angstrom": 2.8, "share_of_its_oxygens_on_Si": 0.45, "share_of_its_oxygens_on_Hf": 0.6}}, "Si_O_Si_bridges": 45, "oxygens_on_one_Si": 6, "O_O_bonds": 0}, "structure_from_the_learned_potentials": {"cell_angstrom": [10.5, 10.5, 29.0], "elements": "Si O O Si Si Si Si O O Si Si O Si O O O O O O Si O O Si O O O O Si O Si O Si O O O O O O Si O O O Si O Si O Si Si O Si O Si Si O O Si O O O O O O O Si O Si O O O O O O O O O O Hf O O O O O O Hf Hf O Hf Hf Hf Hf O Hf O O Hf Hf Hf O O O O O O Hf Hf O O O O O O O Hf O O Hf O O O O O Hf O Hf O O O O O O O Hf O Hf O Hf Hf O O O Hf O Hf Hf Ra O O Ra Ra Ra O O", "tags": "11100111110010101000110110011010100010101011100001110010100110110111010111121121121111111211121121112122112111212211122121112212122112112111221111111111", "positions_angstrom": [[1.863, 9.654, 13.033], [4.473, 5.286, 10.049], [8.57, 1.556, 17.074], [3.596, 3.694, 6.456], [5.059, 10.08, 8.276], [6.621, 8.567, 13.056], [4.204, 6.052, 11.433], [0.538, 10.192, 12.207], [8.966, 3.939, 12.971], [1.475, 6.48, 12.776], [6.963, 6.134, 8.043], [6.933, 4.547, 8.334], [0.692, 10.321, 10.59], [4.485, 0.013, 5.066], [7.494, 9.267, 14.172], [4.47, 0.942, 7.58], [0.342, 3.578, 11.239], [0.477, 1.61, 7.723], [4.698, 9.013, 7.128], [1.615, 8.083, 6.915], [8.684, 5.602, 10.928], [0.041, 6.233, 9.09], [4.222, 6.594, 6.409], [2.778, 5.776, 12.109], [8.196, 3.247, 10.572], [10.227, 4.294, 7.065], [6.672, 10.283, 8.442], [4.407, 9.235, 11.245], [4.154, 5.677, 14.974], [5.058, 1.201, 6.062], [0.464, 6.689, 11.556], [3.952, 9.093, 5.664], [9.971, 0.053, 9.554], [4.401, 7.62, 5.128], [2.312, 8.982, 5.706], [0.42, 6.954, 6.842], [2.055, 10.372, 14.417], [8.428, 6.353, 7.341], [4.314, 3.739, 9.59], [5.656, 6.439, 7.151], [1.481, 1.269, 10.402], [4.059, 3.789, 8.004], [1.559, 2.903, 10.331], [3.167, 3.139, 10.61], [7.221, 3.246, 9.263], [4.502, 2.638, 5.612], [7.608, 0.792, 7.544], [0.862, 3.185, 7.54], [8.03, 2.126, 8.415], [8.0, 7.038, 10.672], [3.14, 9.87, 12.014], [0.161, 7.451, 10.182], [9.959, 5.845, 7.581], [2.048, 3.235, 6.44], [9.163, 8.077, 10.256], [10.395, 0.1, 7.977], [6.921, 6.945, 9.458], [1.39, 3.783, 8.967], [3.802, 5.15, 5.808], [4.454, 9.82, 9.744], [5.712, 9.634, 12.173], [8.996, 0.065, 7.114], [5.276, 5.432, 12.505], [5.427, 5.99, 14.047], [0.916, 9.347, 7.716], [9.263, 4.168, 11.442], [5.718, 2.905, 9.868], [1.834, 8.02, 13.315], [6.688, 1.162, 6.227], [1.182, 8.762, 10.19], [2.917, 7.122, 7.324], [4.367, 7.628, 11.165], [6.807, 5.384, 14.581], [1.686, 3.441, 19.237], [6.678, 8.469, 19.67], [6.757, 0.353, 23.934], [7.992, 0.223, 15.569], [9.033, 7.625, 20.088], [8.687, 6.129, 22.294], [9.694, 2.671, 19.017], [4.388, 0.485, 17.619], [9.951, 4.089, 21.553], [3.744, 3.098, 16.965], [7.872, 3.163, 18.326], [3.649, 5.478, 16.938], [9.513, 9.707, 16.669], [5.764, 10.242, 19.148], [5.922, 5.673, 19.204], [0.25, 2.458, 20.745], [5.284, 5.929, 22.804], [3.438, 7.685, 20.371], [5.572, 2.439, 20.991], [6.682, 3.6, 16.718], [3.597, 9.52, 22.762], [7.602, 5.55, 16.448], [10.345, 6.063, 20.91], [7.623, 7.707, 21.588], [3.796, 10.185, 19.909], [3.887, 2.296, 19.844], [6.293, 3.794, 19.615], [6.669, 4.93, 23.778], [8.535, 7.266, 16.758], [0.389, 7.63, 22.058], [5.517, 9.972, 22.744], [2.609, 8.712, 18.858], [5.694, 6.199, 17.216], [7.431, 2.796, 21.845], [6.217, 6.266, 21.06], [6.468, 1.602, 18.726], [0.812, 8.428, 19.386], [2.009, 2.592, 21.679], [0.06, 5.662, 18.98], [2.761, 0.664, 21.507], [6.082, 8.0, 22.914], [3.081, 7.475, 17.305], [8.312, 8.584, 18.267], [3.945, 5.148, 18.992], [6.402, 0.385, 21.127], [4.643, 4.216, 21.781], [5.521, 7.628, 13.866], [3.53, 6.66, 23.306], [2.956, 4.242, 20.611], [6.81, 9.662, 17.418], [10.292, 0.675, 17.863], [8.566, 9.386, 22.206], [9.91, 0.921, 21.649], [7.797, 5.278, 18.512], [8.922, 2.516, 23.884], [1.723, 5.1, 16.609], [1.858, 5.755, 21.272], [4.477, 1.406, 22.331], [0.421, 4.203, 17.777], [6.03, 1.073, 15.305], [8.199, 1.045, 22.765], [0.994, 2.2, 17.074], [10.231, 9.363, 20.934], [8.323, 4.172, 22.979], [9.188, 10.164, 19.259], [1.263, 0.913, 19.697], [8.739, 1.388, 14.276], [2.48, 7.788, 22.062], [1.476, 9.719, 21.81], [5.433, 2.077, 16.893], [2.653, 1.633, 18.233], [0.539, 7.546, 15.841], [1.847, 10.28, 17.562], [0.848, 5.676, 13.967], [6.764, 2.666, 13.143], [4.206, 9.345, 15.531], [0.441, 2.95, 14.359], [7.338, 7.576, 12.026], [9.248, 4.291, 16.607]]}, "structure_after_r2SCAN": {"cell_angstrom": [10.5, 10.5, 29.0], "elements": "Si O O Si Si Si Si O O Si Si O Si O O O O O O Si O O Si O O O O Si O Si O Si O O O O O O Si O O O Si O Si O Si Si O Si O Si Si O O Si O O O O O O O Si O Si O O O O O O O O O O Hf O O O O O O Hf Hf O Hf Hf Hf Hf O Hf O O Hf Hf Hf O O O O O O Hf Hf O O O O O O O Hf O O Hf O O O O O Hf O Hf O O O O O O O Hf O Hf O Hf Hf O O O Hf O Hf Hf Ra O O Ra Ra Ra O O", "tags": "11100111110010101000110110011010100010101011100001110010100110110111010111121121121111111211121121112122112111212211122121112212122112112111221111111111", "positions_angstrom": [[1.882, 9.626, 13.046], [4.505, 5.215, 10.147], [8.454, 1.507, 17.269], [3.596, 3.694, 6.456], [5.059, 10.08, 8.276], [6.574, 8.532, 13.122], [4.208, 5.996, 11.529], [0.549, 10.134, 12.198], [8.983, 3.876, 13.003], [1.463, 6.468, 12.848], [6.963, 6.134, 8.043], [6.933, 4.547, 8.334], [0.702, 10.276, 10.59], [4.485, 0.013, 5.066], [7.389, 9.259, 14.267], [4.47, 0.942, 7.58], [0.324, 3.524, 11.226], [0.477, 1.61, 7.723], [4.698, 9.013, 7.128], [1.615, 8.083, 6.915], [8.69, 5.572, 10.972], [0.024, 6.225, 9.092], [4.222, 6.594, 6.409], [2.759, 5.757, 12.158], [8.169, 3.236, 10.592], [10.227, 4.294, 7.065], [6.672, 10.283, 8.442], [4.416, 9.171, 11.252], [4.111, 5.703, 15.146], [5.058, 1.201, 6.062], [0.482, 6.663, 11.585], [3.952, 9.093, 5.664], [9.977, 0.026, 9.549], [4.401, 7.62, 5.128], [2.312, 8.982, 5.706], [0.42, 6.954, 6.842], [2.085, 10.41, 14.39], [8.428, 6.353, 7.341], [4.317, 3.704, 9.598], [5.656, 6.439, 7.151], [1.483, 1.228, 10.377], [4.059, 3.789, 8.004], [1.539, 2.869, 10.323], [3.154, 3.081, 10.572], [7.217, 3.242, 9.277], [4.502, 2.638, 5.612], [7.608, 0.792, 7.544], [0.862, 3.185, 7.54], [8.03, 2.126, 8.415], [7.99, 7.003, 10.735], [3.125, 9.802, 11.974], [0.151, 7.417, 10.221], [9.959, 5.845, 7.581], [2.048, 3.235, 6.44], [9.156, 8.044, 10.317], [10.395, 0.1, 7.977], [6.944, 6.919, 9.476], [1.39, 3.783, 8.967], [3.802, 5.15, 5.808], [4.472, 9.758, 9.736], [5.71, 9.585, 12.177], [8.996, 0.065, 7.114], [5.227, 5.376, 12.654], [5.37, 5.99, 14.189], [0.916, 9.347, 7.716], [9.254, 4.121, 11.48], [5.711, 2.851, 9.826], [1.825, 8.008, 13.385], [6.688, 1.162, 6.227], [1.175, 8.72, 10.159], [2.917, 7.122, 7.324], [4.388, 7.562, 11.19], [6.753, 5.414, 14.754], [1.597, 3.401, 19.44], [6.585, 8.433, 19.873], [6.663, 0.33, 24.139], [7.908, 0.178, 15.741], [8.944, 7.602, 20.298], [8.593, 6.106, 22.499], [9.59, 2.644, 19.22], [4.312, 0.442, 17.803], [9.857, 4.066, 21.757], [3.676, 3.056, 17.162], [7.775, 3.138, 18.52], [3.567, 5.465, 17.129], [9.433, 9.667, 16.857], [5.675, 10.22, 19.34], [5.824, 5.654, 19.415], [0.156, 2.438, 20.943], [5.19, 5.906, 23.008], [3.345, 7.669, 20.571], [5.47, 2.434, 21.2], [6.59, 3.57, 16.913], [3.503, 9.497, 22.967], [7.516, 5.525, 16.658], [10.249, 6.034, 21.122], [7.529, 7.684, 21.792], [3.686, 10.167, 20.09], [3.79, 2.254, 20.058], [6.185, 3.771, 19.81], [6.575, 4.907, 23.982], [8.457, 7.229, 16.953], [0.295, 7.607, 22.262], [5.423, 9.948, 22.948], [2.51, 8.678, 19.039], [5.616, 6.142, 17.415], [7.337, 2.772, 22.049], [6.136, 6.226, 21.271], [6.38, 1.573, 18.928], [0.723, 8.405, 19.578], [1.915, 2.569, 21.883], [-0.024, 5.596, 19.202], [2.667, 0.641, 21.711], [5.988, 7.977, 23.119], [3.002, 7.441, 17.487], [8.236, 8.549, 18.461], [3.841, 5.125, 19.183], [6.308, 0.362, 21.331], [4.549, 4.193, 21.985], [5.442, 7.615, 13.914], [3.436, 6.638, 23.51], [2.853, 4.222, 20.809], [6.72, 9.618, 17.62], [10.186, 0.646, 18.049], [8.472, 9.363, 22.41], [9.816, 0.898, 21.854], [7.692, 5.257, 18.724], [8.828, 2.493, 24.088], [1.642, 5.075, 16.799], [1.764, 5.732, 21.476], [4.383, 1.384, 22.535], [0.342, 4.168, 17.967], [5.972, 1.049, 15.484], [8.105, 1.022, 22.969], [0.903, 2.165, 17.276], [10.138, 9.346, 21.147], [8.229, 4.149, 23.184], [9.097, 10.132, 19.454], [1.158, 0.886, 19.89], [8.712, 1.319, 14.477], [2.386, 7.765, 22.266], [1.382, 9.696, 22.015], [5.357, 2.029, 17.081], [2.566, 1.587, 18.436], [0.49, 7.503, 15.999], [1.765, 10.24, 17.748], [0.835, 5.665, 14.035], [6.772, 2.675, 13.332], [4.152, 9.305, 15.689], [0.4, 2.886, 14.526], [7.329, 7.534, 12.099], [9.154, 4.271, 16.829]]}, "run_times": ["melt and quench of 2 cells with the learned potential PET-MAD, 64 runs (152 atoms): 1,861 to 4,522 s each on 4 vCPUs (AMD EPYC, Intel Xeon).", "r²SCAN relaxation, 128 runs (152 atoms): 225 to 1,373 s each on 16 vCPUs (AMD EPYC, Intel Xeon).", "HSE06 single point, 4 runs (152 atoms): 377 to 443 s each on 16 vCPUs (AMD EPYC)."]}